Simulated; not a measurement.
{"formula": "Zr4Co3Ga16", "space_group": "P4/mmm", "property": "orbital make-up of the electronic states", "method": {"name": "r²SCAN, with Löwdin's projections of the states", "program": "our DFT code", "known_error": "In our tests on 61 crystals, our DFT code and VASP agreed within 0.05 eV on a centre and 1 point on a share nine times in ten, but another choice of orbitals often changes a share by 10 to 60% of itself, and typically moves a centre by 0.1 eV, or by 0.3 for an early metal's d and 0.7 for a metal's p."}, "notes": ["Our DFT code projects the states on free atoms' orbitals, made orthogonal by Löwdin's method, and our own script averages over energy, so counts and shares are approximate.", "A shell's centre is the mean energy of the middle 80% of its filled states, over all its element's atoms, and its marks are the means around their 10% and 90% points. Its count includes its share of the bonds, so a formally empty shell has one too.", "Energies are from the Fermi level, and states are counted down to −12 eV, or −17 for Zr 4d, Ga 4s and Ga 4p. A shell may have gaps between its marks, so its centre is a mean and needn't be a level. Weight in a distant band can pull a mark far out, and the centre too.", "Densities of states are of both spins, and are converged to about 5%, except beside narrow peaks and in dips. Those at the Fermi level are averaged over about 0.1 eV, so beside a steep edge they take in its tail.", "The rest of the states lies in shells that aren't named, such as most elements' outer s, or in no orbital, as between the atoms. Most metals' empty p shells aren't projected on, so their neighbours' counts and shares take in part of that weight.", "The remaining notes are on the crystal's structure and ground state.", "r²SCAN puts the magnetic metals Cr, Fe and Co too low in energy beside many of their compounds, so one that has been made can seem unstable, most of all where that element is among its competing phases."], "values": {"filled_shells": {"Zr 4d": {"electrons_per_atom": 3.2, "centre_eV": -3.06, "lower_mark_eV": -7.0, "upper_mark_eV": -0.7}, "Co 3d": {"electrons_per_atom": 8.1, "centre_eV": -2.1, "lower_mark_eV": -3.7, "upper_mark_eV": -1.0}, "Ga 4s": {"electrons_per_atom": 1.0, "centre_eV": -7.3, "lower_mark_eV": -10.8, "upper_mark_eV": -3.4}, "Ga 4p": {"electrons_per_atom": 2.1, "centre_eV": -4.35, "lower_mark_eV": -9.2, "upper_mark_eV": -1.4}}, "states_at_the_fermi_level_per_eV_per_atom": 0.34, "mean_states_per_eV_per_atom_in_ranges_from_the_fermi_level": {"−1.5 to 0 eV": 0.39, "−0.3 to 0 eV": 0.28, "0 to 0.3 eV": 0.35, "0 to 1.5 eV": 0.54}, "shares_at_the_fermi_level_percent": {"Zr 4d": 36, "Ga 4p": 28, "Co 3d": 26, "Ga 4s": 7, "the rest": 3}, "states_at_the_fermi_level_per_eV_per_atom_of_its_element": {"Zr 4d": 0.72, "Co 3d": 0.67, "Ga 4s": 0.035, "Ga 4p": 0.14}}, "structure": {"cell": {"a": 5.843, "c": 10.703}, "sites": [["Zr", "4i", 0, 0.5, 0.194], ["Co", "1a", 0, 0, 0], ["Co", "2e", 0, 0.5, 0.5], ["Ga", "2g", 0, 0, 0.2187], ["Ga", "2h", 0.5, 0.5, 0.1981], ["Ga", "4j", 0.2797, 0.2797, 0], ["Ga", "8r", 0.2527, 0.2527, 0.3811]], "relaxed_in": "r²SCAN", "starting_structure": "a calculated one from the Alexandria database"}, "ground_state": {"method": "r²SCAN", "program": "our DFT code", "energy_above_hull_meV_per_atom": 36, "magnetic_order": "none"}, "notes_on_the_results": {"notes": ["Within 1.5 eV of the Fermi level the density of states, per eV and atom and averaged over about 0.1 eV, is highest (0.80) at +1.45 eV. Within 1.5 eV of the Fermi level it is lowest (0.21) at −0.75 eV."]}, "run_times": {"this_property": ["Our DFT code, r²SCAN single point with density of states (23 atoms, 144 k-points, 726-point k-mesh for the density of states): 84 s on 16 vCPUs (Intel Xeon)."]}}